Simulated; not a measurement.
{"material": "amorphous Co₇₁B₂₄Mo₅", "nominal_atomic_percent": {"B": 24.0, "Co": 71.0, "Mo": 5.0}, "how_its_cells_were_made": "The learned potential PET-OMat-S 1.0 cooled 4 melts of about 100 atoms (starting temperature 2500 to 2700 K) at 68 to 74 K/ps, with its pressure corrected to DFT's, to 45% of their starting temperature, and then to 300 K in a few ps. VASP, in r²SCAN at one k-point, with collinear spin from a ferromagnetic start, then relaxed each glass's atoms and volume at 0 K. So fast a quench leaves more disorder than a real glass has, and the composition may really crystallise or unmix.", "cell": "Number 3 of 4. One cell's values scatter about the glass's.", "atoms_in_the_cell": {"B": 24, "Co": 70, "Mo": 5}, "structure": {"method": "A learned potential's quench, relaxed in r²SCAN by VASP.", "cubic_cell_side_angstrom": 9.87, "positions_angstrom": {"B": [[8.9, 0.45, 0.68], [0.67, 8.39, 8.39], [6.48, 5.75, 1.07], [1.42, 5.18, 3.71], [8.36, 4.6, 4.3], [4.03, 3.24, 8.82], [8.56, 4.27, 2.44], [1.41, 1.48, 7.85], [9.56, 1.98, 0.02], [5.32, 0.99, 3.85], [9.5, 7.72, 2.42], [7.98, 7.41, 7.53], [7.31, 4.9, 9.35], [4.35, 9.85, 8.08], [1.81, 8.47, 6.81], [3.13, 5.53, 3.75], [6.22, 5.3, 7.85], [5.93, 0.7, 8.88], [1.16, 5.61, 9.83], [2.95, 5.48, 7.03], [8.72, 1.07, 5.89], [2.31, 9.83, 0.76], [3.12, 6.8, 0.01], [1.62, 1.63, 3.62]], "Co": [[1.28, 7.65, 0.52], [3.19, 3.29, 0.92], [2.81, 0.49, 6.86], [1.7, 9.64, 4.65], [5.24, 2.27, 0.2], [5.27, 0.01, 5.95], [6.03, 8.76, 8.02], [7.11, 0.33, 4.44], [5.52, 9.06, 2.57], [2.52, 4.44, 5.4], [6.97, 6.84, 9.16], [6.64, 4.73, 5.61], [6.23, 7.88, 4.48], [8.47, 3.16, 5.92], [8.97, 3.9, 9.43], [2.91, 4.89, 9.1], [0.65, 4.22, 1.4], [9.47, 6.59, 8.9], [6.95, 3.72, 1.23], [9.81, 7.35, 6.64], [0.11, 5.06, 5.4], [1.67, 7.39, 3.24], [5.11, 7.29, 0.74], [7.55, 1.66, 9.59], [4.66, 4.91, 1.92], [5.0, 2.77, 2.66], [0.85, 9.44, 2.25], [9.51, 8.43, 4.36], [4.65, 4.33, 7.02], [8.51, 5.81, 1.05], [1.91, 6.82, 8.08], [1.32, 2.96, 9.31], [0.35, 9.83, 6.81], [8.26, 9.58, 2.52], [3.84, 8.87, 4.32], [6.82, 5.36, 3.16], [3.22, 8.28, 1.72], [6.5, 1.19, 1.88], [8.78, 2.18, 1.82], [2.58, 3.49, 3.11], [7.22, 7.45, 2.25], [6.84, 3.3, 7.92], [4.65, 9.74, 0.37], [8.47, 9.24, 8.41], [7.85, 8.83, 6.11], [4.83, 1.85, 7.58], [6.22, 6.88, 6.63], [3.83, 8.16, 6.69], [1.96, 6.88, 5.43], [4.3, 6.27, 5.46], [4.54, 6.88, 3.12], [8.1, 6.58, 5.11], [0.75, 0.26, 9.42], [2.45, 5.74, 1.7], [5.29, 4.74, 9.54], [2.7, 3.0, 7.36], [6.85, 9.14, 0.42], [4.77, 4.31, 4.31], [7.13, 1.04, 7.15], [1.28, 1.82, 1.56], [9.25, 1.93, 7.87], [4.46, 6.6, 8.27], [2.9, 8.76, 8.97], [8.2, 5.36, 7.36], [8.98, 8.29, 0.62], [3.03, 1.34, 9.23], [0.17, 3.41, 3.62], [5.91, 2.45, 5.63], [9.45, 1.08, 4.0], [9.54, 5.95, 3.2]], "Mo": [[0.99, 2.29, 5.74], [3.47, 0.94, 2.43], [0.77, 4.62, 7.6], [3.55, 1.97, 4.99], [7.31, 2.74, 3.67]]}}, "density": {"method": "The volume that VASP's r²SCAN gave after the learned potential's quench.", "known_error": "Against 31 measured amorphous metals it was 3% high on average, and its root-mean-square error in a change was 9%.", "g_per_cm3": 8.4}}